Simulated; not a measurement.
{"material": "amorphous SiO₂/largely crystalline HfO₂ with an oxide layer of 75% Sn and 25% Y", "family": "dipole layers between amorphous silica and largely crystalline hafnia", "design": {"dopant": "Sn", "codopant": "Y", "share": 25}, "added_cations_1e14_per_cm2": {"Sn": 5.44, "Y": 1.81}, "method": "Learned potentials made this structure. NEP89 quenched the two films, and PET-MAD relaxed them, and then, with every mass set to 25 u, melted the middle of the stack at 5000 K, held it at 3200 K for 4.5 ps, cooled it to 1400 K in 9 ps and then to 100 K, and relaxed it. r²SCAN at 500 eV (PAW, Γ point, dipole correction) then relaxed it for up to 12 steps, towards 0.12 eV/Å. Atoms tagged 0 stayed where the potentials put them, and those tagged 2 moved as one body. The undoped stacks' and crystalline oxides' values were calculated beforehand in the DFT code, with the same PAW files. A threshold shift is the vacuum step of a blank, which is the same stack with a layer of HfO₂, less this stack's.", "check_against_measurements": "This method missed its check: for six elements, differences between mean shifts were 0.32 V off, where 0.25 was allowed and predicting no change gives 0.44. That supports a large change's direction, and not its size. The other quantities are unchecked. No measured shift was compared for Sn. Measured with Y alone, in other stacks: −0.14 V for 0.1 nm of its oxide, and −0.22 V for 0.7 nm (Zheng et al., IEEE Transactions on Electron Devices, 2022).", "limits": "There is no silicon channel, gate metal or fixed charge, and the layer was put at the interface by hand. The potentials have no explicit long-range electrostatics. PET-MAD's energies favour large dipoles more than r²SCAN's do, so it probably exaggerates differences between layers. The slab's free faces can set its gap. The melt's height is fixed by an assumed volume for each oxide, which the added thickness mostly repeats.", "note": "This is one small glass. Its step scatters from glass to glass by 0.6 to 1.2 V, depending on the layer, so only the mean of many is a prediction. A state's shares are as the DFT code divides it among the atoms, and another division would give other shares.", "zero_of_the_shifts": "The blank only adds HfO₂ to HfO₂, which should shift nothing, yet its vacuum step lies 0.26 ± 0.05 V from that of the stack with no layer, for an unknown cause. So the zero of these shifts is unsure by about that much, and those from the blank were mostly more negative than the measured ones. This layer's mean shift is negative from the blank and positive from the stack with no layer, so the calculation doesn't show which way it moves a threshold.", "threshold_shift_of_all_cells_V": {"mean": -0.056, "standard_error": 0.067, "cells": 123, "mean_from_the_stack_with_no_layer": 0.187}, "r2SCAN": {"vacuum_step_hafnia_less_silica_eV": -2.412, "slab_gap_eV": 1.705, "highest_filled_state_shares": {"O": 0.95, "Si": 0.05, "Hf": 0.0, "Sn": 0.0, "Y": 0.0}, "lowest_empty_state_shares": {"O": 0.57, "Si": 0.01, "Hf": 0.04, "Sn": 0.37, "Y": 0.01}, "threshold_shift_V": 1.664, "largest_force_left_eV_per_angstrom": 0.117, "dopants": {"Sn": {"effective_coordination_number": 4.74, "oxygen_bond_angstrom": 2.033, "share_of_its_oxygens_on_Si": 0.24, "share_of_its_oxygens_on_Hf": 0.52}, "Y": {"effective_coordination_number": 4.81, "oxygen_bond_angstrom": 2.241, "share_of_its_oxygens_on_Si": 0.36, "share_of_its_oxygens_on_Hf": 0.55}}, "Si_O_Si_bridges": 44, "oxygens_on_one_Si": 9, "O_O_bonds": 0}, "structure_from_the_learned_potentials": {"cell_angstrom": [10.5, 10.5, 29.0], "elements": "O Si Si O Si Si O O O O O O O O Si Si O Si O O Si O Si O O O O O O O O O Si Si Si Si O Si O O O O O O O O O Si Si Si O O Si O Si Si Si O O Si O Si O O O O O O O O Si O O O O Hf O Hf Hf O O Hf O O Hf O O O O O O O O O Hf O O O O Hf Hf O Hf Hf Hf O O Hf O Hf O O Hf Hf Hf O Hf O Hf Hf O Hf O O O O O O O O O O O O Hf O O Hf O O Hf Hf O O O O Sn O O O O O O O Sn Sn O Y O O Sn Sn O O Sn Y O", "tags": "00111101010010011110101010000111100000111001111110000100010111100000100121211221211121122222111212121221122221222221121211111112212111122221121211111111111111111111111", "positions_angstrom": [[3.792, 8.636, 7.57], [7.759, 6.128, 5.837], [9.276, 1.223, 9.331], [5.705, 3.712, 14.196], [10.424, 8.824, 8.805], [1.598, 7.849, 11.165], [2.529, 9.743, 5.641], [3.497, 3.476, 11.766], [0.84, 8.974, 7.444], [9.576, 7.449, 8.742], [9.82, 1.981, 7.972], [0.315, 0.647, 5.952], [0.998, 8.823, 10.025], [5.934, 2.507, 5.546], [5.158, 8.145, 8.311], [9.648, 4.04, 16.6], [1.171, 4.26, 14.311], [3.229, 1.035, 8.96], [3.46, 10.373, 10.151], [5.305, 6.587, 7.929], [10.44, 1.373, 12.294], [7.894, 6.068, 7.448], [4.793, 4.056, 10.793], [7.062, 10.428, 5.501], [7.862, 1.788, 9.832], [6.581, 5.103, 5.389], [7.075, 1.338, 7.699], [5.059, 8.904, 5.263], [7.426, 7.683, 5.428], [5.231, 8.347, 9.91], [4.963, 9.147, 12.232], [6.029, 0.296, 10.27], [10.306, 5.226, 11.107], [0.003, 4.905, 5.976], [1.467, 10.311, 6.726], [2.9, 5.617, 5.77], [6.392, 8.9, 7.569], [5.436, 4.038, 5.854], [5.661, 2.902, 10.137], [5.437, 5.234, 11.704], [9.638, 4.952, 12.561], [0.161, 3.307, 5.823], [8.515, 2.015, 5.65], [3.983, 4.887, 9.673], [3.04, 7.182, 10.746], [10.223, 1.491, 10.691], [2.53, 2.283, 9.737], [10.096, 4.028, 13.804], [6.269, 1.574, 9.189], [7.073, 1.446, 6.08], [10.377, 5.223, 7.575], [4.625, 1.343, 8.278], [3.629, 8.592, 5.934], [9.189, 5.163, 9.903], [6.535, 8.962, 5.93], [9.963, 1.967, 6.352], [4.356, 5.309, 8.194], [0.98, 4.102, 10.891], [9.2, 5.596, 5.255], [2.042, 2.926, 11.077], [9.994, 10.469, 12.93], [4.885, 9.784, 10.672], [9.449, 10.117, 9.008], [1.372, 5.433, 5.302], [4.016, 4.548, 5.183], [2.956, 5.472, 7.395], [5.168, 4.098, 7.469], [2.117, 0.875, 7.799], [1.592, 1.904, 12.319], [3.246, 7.139, 5.362], [9.157, 5.873, 8.428], [9.103, 4.302, 15.077], [4.235, 7.456, 23.817], [5.67, 1.575, 19.353], [0.737, 10.27, 23.772], [7.314, 2.517, 18.383], [3.618, 4.359, 15.519], [0.737, 3.65, 22.282], [4.237, 8.902, 22.295], [8.989, 3.806, 18.087], [5.989, 5.065, 21.801], [2.369, 5.311, 19.755], [10.432, 8.223, 14.895], [4.285, 9.307, 20.17], [4.236, 3.649, 22.284], [7.56, 6.257, 18.826], [2.608, 4.278, 18.058], [5.989, 10.315, 21.811], [0.736, 5.016, 23.757], [7.734, 10.27, 23.772], [7.739, 5.017, 23.757], [2.487, 5.064, 21.801], [7.606, 3.883, 20.128], [0.716, 3.925, 20.153], [4.049, 2.653, 18.404], [7.734, 2.212, 23.813], [6.014, 8.803, 18.02], [7.734, 7.457, 23.816], [6.052, 7.099, 13.506], [5.986, 6.312, 23.387], [7.544, 7.711, 17.375], [4.234, 2.21, 23.815], [0.737, 8.904, 22.298], [1.846, 4.951, 16.324], [3.793, 0.269, 16.136], [2.487, 2.535, 22.0], [9.487, 7.789, 22.006], [7.736, 8.903, 22.296], [9.485, 10.316, 21.816], [6.104, 10.161, 19.704], [5.986, 7.789, 22.004], [2.486, 10.316, 21.813], [9.486, 6.31, 23.387], [9.485, 1.068, 23.396], [2.486, 6.312, 23.387], [0.705, 6.36, 19.506], [5.97, 5.186, 19.64], [0.736, 2.212, 23.812], [9.507, 9.859, 19.455], [5.986, 1.064, 23.394], [10.445, 5.435, 16.97], [9.687, 5.098, 19.62], [2.64, 6.82, 16.485], [1.926, 10.44, 15.364], [2.994, 1.476, 19.529], [5.293, 1.477, 16.893], [2.736, 1.852, 16.874], [9.485, 2.537, 22.002], [4.24, 10.268, 23.769], [5.686, 6.606, 16.442], [4.237, 5.016, 23.758], [7.716, 9.044, 20.238], [8.11, 0.79, 19.026], [0.768, 9.11, 20.242], [2.432, 10.15, 19.626], [9.487, 5.064, 21.8], [5.984, 2.536, 22.001], [7.735, 3.651, 22.283], [2.487, 7.79, 22.005], [4.178, 6.466, 19.11], [4.208, 7.673, 17.491], [2.486, 1.067, 23.395], [0.652, 0.344, 18.503], [0.736, 7.456, 23.816], [5.772, 3.942, 18.122], [7.104, 0.252, 14.235], [6.047, 9.006, 14.172], [7.69, 2.553, 16.405], [9.116, 8.636, 17.968], [4.469, 1.233, 14.417], [3.249, 9.48, 17.759], [7.642, 8.505, 15.398], [0.502, 6.65, 11.241], [9.827, 2.508, 13.291], [4.503, 6.992, 12.035], [6.315, 1.999, 15.122], [1.876, 8.566, 12.562], [1.988, 8.255, 14.602], [4.437, 8.936, 15.378], [3.567, 6.432, 13.744], [5.125, 5.585, 14.784], [9.236, 9.726, 14.663], [0.439, 3.036, 16.51], [9.544, 0.581, 16.007], [0.806, 1.074, 16.683], [3.204, 2.954, 13.929], [4.182, 3.994, 20.153]]}, "structure_after_r2SCAN": {"cell_angstrom": [10.5, 10.5, 29.0], "elements": "O Si Si O Si Si O O O O O O O O Si Si O Si O O Si O Si O O O O O O O O O Si Si Si Si O Si O O O O O O O O O Si Si Si O O Si O Si Si Si O O Si O Si O O O O O O O O Si O O O O Hf O Hf Hf O O Hf O O Hf O O O O O O O O O Hf O O O O Hf Hf O Hf Hf Hf O O Hf O Hf O O Hf Hf Hf O Hf O Hf Hf O Hf O O O O O O O O O O O O Hf O O Hf O O Hf Hf O O O O Sn O O O O O O O Sn Sn O Y O O Sn Sn O O Sn Y O", "tags": "00111101010010011110101010000111100000111001111110000100010111100000100121211221211121122222111212121221122221222221121211111112212111122221121211111111111111111111111", "positions_angstrom": [[3.792, 8.636, 7.57], [7.759, 6.128, 5.837], [9.211, 1.219, 9.281], [5.421, 3.692, 14.082], [10.361, 8.85, 8.755], [1.538, 7.882, 11.05], [2.529, 9.743, 5.641], [3.411, 3.479, 11.759], [0.84, 8.974, 7.444], [9.566, 7.448, 8.733], [9.82, 1.981, 7.972], [0.315, 0.647, 5.952], [0.896, 8.904, 9.998], [5.934, 2.507, 5.546], [5.158, 8.145, 8.311], [9.376, 4.107, 16.442], [0.96, 4.308, 14.204], [3.216, 1.06, 8.948], [3.42, 10.39, 10.125], [5.305, 6.587, 7.929], [10.338, 1.398, 12.207], [7.894, 6.068, 7.448], [4.726, 4.033, 10.796], [7.062, 10.428, 5.501], [7.821, 1.8, 9.835], [6.581, 5.103, 5.389], [7.075, 1.338, 7.699], [5.059, 8.904, 5.263], [7.426, 7.683, 5.428], [5.198, 8.348, 9.915], [4.836, 9.174, 12.186], [6.005, 0.286, 10.248], [10.252, 5.258, 11.057], [0.003, 4.905, 5.976], [1.467, 10.311, 6.726], [2.9, 5.617, 5.77], [6.392, 8.9, 7.569], [5.436, 4.038, 5.854], [5.605, 2.876, 10.168], [5.355, 5.234, 11.691], [9.498, 5.019, 12.466], [0.161, 3.307, 5.823], [8.515, 2.015, 5.65], [3.95, 4.876, 9.663], [2.953, 7.199, 10.58], [10.194, 1.496, 10.606], [2.5, 2.303, 9.719], [9.897, 4.06, 13.684], [6.236, 1.576, 9.176], [7.073, 1.446, 6.08], [10.377, 5.223, 7.575], [4.625, 1.343, 8.278], [3.629, 8.592, 5.934], [9.131, 5.156, 9.878], [6.535, 8.962, 5.93], [9.963, 1.967, 6.352], [4.356, 5.309, 8.194], [0.918, 4.126, 10.878], [9.2, 5.596, 5.255], [1.974, 2.942, 11.047], [9.869, 10.496, 12.82], [4.839, 9.803, 10.638], [9.349, 10.113, 8.939], [1.372, 5.433, 5.302], [4.016, 4.548, 5.183], [2.956, 5.472, 7.395], [5.168, 4.098, 7.469], [2.117, 0.875, 7.799], [1.481, 1.934, 12.291], [3.246, 7.139, 5.362], [9.157, 5.873, 8.428], [8.869, 4.375, 14.915], [3.888, 7.554, 23.545], [5.327, 1.688, 19.126], [0.391, 10.368, 23.5], [6.968, 2.591, 18.13], [3.405, 4.464, 15.434], [0.39, 3.749, 22.01], [3.891, 9.0, 22.023], [8.62, 3.902, 17.865], [5.642, 5.164, 21.529], [2.037, 5.41, 19.512], [10.194, 8.222, 14.66], [3.952, 9.404, 19.902], [3.89, 3.748, 22.013], [7.288, 6.332, 18.645], [2.279, 4.343, 17.843], [5.642, 10.414, 21.539], [0.389, 5.114, 23.486], [7.388, 10.368, 23.5], [7.392, 5.115, 23.486], [2.14, 5.162, 21.53], [7.234, 3.942, 19.878], [0.37, 4.037, 19.877], [3.737, 2.777, 18.109], [7.388, 2.31, 23.541], [5.711, 8.902, 17.785], [7.388, 7.555, 23.544], [5.873, 7.096, 13.418], [5.639, 6.41, 23.116], [7.247, 7.783, 17.196], [3.888, 2.308, 23.544], [0.39, 9.002, 22.026], [1.581, 5.056, 16.12], [3.562, 0.294, 15.931], [2.141, 2.634, 21.728], [9.14, 7.887, 21.734], [7.39, 9.001, 22.024], [9.139, 10.414, 21.544], [5.779, 10.276, 19.447], [5.639, 7.887, 21.733], [2.139, 10.415, 21.541], [9.139, 6.409, 23.116], [9.138, 1.167, 23.125], [2.14, 6.41, 23.116], [0.403, 6.489, 19.306], [5.645, 5.259, 19.388], [0.39, 2.31, 23.54], [9.184, 9.967, 19.183], [5.639, 1.163, 23.122], [10.173, 5.493, 16.862], [9.366, 5.244, 19.348], [2.353, 6.914, 16.302], [1.7, 10.491, 15.14], [2.642, 1.566, 19.149], [5.05, 1.516, 16.683], [2.511, 2.016, 16.414], [9.139, 2.635, 21.73], [3.894, 10.366, 23.497], [5.432, 6.655, 16.29], [3.891, 5.114, 23.486], [7.387, 9.14, 19.967], [7.756, 0.869, 18.769], [0.428, 9.214, 19.975], [2.098, 10.244, 19.36], [9.141, 5.162, 21.528], [5.638, 2.635, 21.729], [7.388, 3.749, 22.011], [2.14, 7.888, 21.733], [3.87, 6.547, 18.892], [3.935, 7.754, 17.283], [2.14, 1.165, 23.123], [0.351, 0.43, 18.226], [0.39, 7.554, 23.544], [5.457, 4.042, 17.843], [6.934, 0.239, 14.034], [5.839, 9.015, 14.019], [7.44, 2.577, 16.166], [8.838, 8.705, 17.732], [4.315, 1.178, 14.199], [2.937, 9.553, 17.518], [7.418, 8.523, 15.235], [0.455, 6.677, 11.193], [9.671, 2.538, 13.173], [4.371, 6.979, 11.904], [6.115, 1.964, 14.892], [1.869, 8.612, 12.421], [1.757, 8.304, 14.435], [4.222, 8.964, 15.225], [3.376, 6.437, 13.582], [4.919, 5.595, 14.627], [9.008, 9.731, 14.484], [0.144, 3.094, 16.374], [9.31, 0.607, 15.799], [0.57, 1.157, 16.413], [3.02, 2.936, 13.929], [3.86, 4.072, 19.887]]}, "run_times": ["melt and quench of 2 cells with the learned potential PET-MAD, 64 runs (167 atoms): 2,192 to 5,399 s each on 4 vCPUs (AMD EPYC, Intel Xeon).", "r²SCAN relaxation, 127 runs (167 atoms): 117 to 1,279 s each on 16 vCPUs (AMD EPYC, Intel Xeon).", "HSE06 single point, 4 runs (167 atoms): 496 to 995 s each on 16 vCPUs (AMD EPYC, Intel Xeon)."]}